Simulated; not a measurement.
{"formula": "MnSc2S4", "space_group": "Fd-3m", "property": "effective masses", "method": {"name": "r²SCAN without spin–orbit coupling or phonons, as the bare bands' conductivity masses, averaged over each edge's carriers at 300 K", "program": "The DFT code and BoltzTraP2 26.3.1", "known_error": "We have no test on magnets, whose masses depend strongly on the functional."}, "notes": ["The distance to the next band is the least at one k-point, among the states within 0.1 eV of the edge.", "The masses are averaged over magnetic domains.", "The moments are held in their order, which a real crystal may have lost at 300 K. Another order, even of nearly the same energy, can halve or double a heavy mass.", "The remaining notes are on the crystal's structure and ground state.", "r²SCAN can choose the wrong magnetic order, or give one to a crystal that really has none."], "caution": "The crystal's structure or ground state is in some doubt; see the notes after the results.", "values": {"electron_mass_mₑ": 0.81, "electron_density_of_states_mass_mₑ": 0.79, "effective_density_of_conduction_states_at_300_K_per_cm3": 1.8e+19, "distance_to_the_next_conduction_band_of_its_spin_eV": 0.07, "hole_mass_mₑ": 1.0, "hole_density_of_states_mass_mₑ": 1.7, "effective_density_of_valence_states_at_300_K_per_cm3": 5.5e+19, "distance_to_the_next_valence_band_of_its_spin_eV": 0.0}, "structure": {"origin_choice": 2, "cell": {"a": 10.605}, "sites": [["Mn", "8a", 0.125, 0.125, 0.125], ["Sc", "16d", 0.5, 0.5, 0.5], ["S", "32e", 0.2566, 0.2566, 0.2566]], "relaxed_in": "r²SCAN", "starting_structure": "a measured one from the Crystallography Open Database"}, "ground_state": {"method": "r²SCAN", "program": "dft", "energy_above_hull_meV_per_atom": 0, "magnetic_order": "antiferromagnetic"}, "notes_on_the_results": {"notes": ["The magnetic cell is twice as large as the crystal's primitive cell. That folds the bands, so the next band can be the same one, brought from another wavevector.", "The remaining notes are on the crystal's structure and ground state.", "Without a U, the gap in r²SCAN of a compound with moments on an open d shell can be several times too narrow."]}, "run_times": {"this_property": ["r²SCAN single point with band energies, 6 runs (28 atoms, 64 k-points, spin-polarised): from 26 s (bands at 26 k-points) to 4.7 min (bands at 246 k-points) on 16 vCPUs, summing to 15 min.", "BoltzTraP2, band interpolation and Boltzmann transport (28 atoms, 16 bands, 544 irreducible k-points): 12 s on 4 vCPUs (Intel Xeon).", "Together these used 4.1 vCPU-hours."]}}